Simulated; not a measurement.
{"formula": "Sn2O(CN2)", "space_group": "Pccn", "property": "elastic stiffness", "method": {"name": "r²SCAN, from the stresses under strains of about 1% with the atoms relaxed, at 0 K", "program": "dft", "known_error": "In our tests of r²SCAN on semiconductors and insulators without moments, the bulk modulus was typically 6% from the measured one (167 crystals), and the shear modulus 4%, mostly too high (57)."}, "notes": ["The constants are the independent ones, in Voigt's notation, with x along a and y in the plane of a and b.", "The first three moduli are a polycrystal's, as Hill's means of Reuss's and Voigt's bounds, and they give the sound speeds and the Debye temperature. The hydrostatic bulk modulus is a single crystal's, in the limit of zero pressure. The minimum conductivity is Cahill's estimate of what vibrations alone would carry in the same solid fully disordered, at high temperature, and isn't the crystal's.", "An elastically stable crystal can still have unstable vibrations.", "The values leave out spin–orbit coupling.", "The remaining notes are on the crystal's structure and ground state.", "The gap in r²SCAN is typically 20 to 30% too narrow, by our tests."], "structure": {"cell": {"a": 5.46, "b": 13.506, "c": 5.561}, "sites": [["Sn", "8e", 0.0476, 0.1505, 0.4651], ["C", "4a", 0, 0, 0], ["O", "4c", 0.25, 0.25, 0.2504], ["N", "8e", 0.1231, 0.0665, 0.0874]], "relaxed_in": "r²SCAN", "starting_structure": "a calculated one from the Materials Cloud three-dimensional crystals database, as copied in the data set Massive Atomic Diversity"}, "values": {"bulk_modulus_GPa": 26.0, "shear_modulus_GPa": 19.7, "young_modulus_GPa": 47.1, "poisson_ratio": 0.2, "elastically_stable": true, "elastic_constants_GPa": {"C11": 26.9, "C12": 19.7, "C13": 6.7, "C22": 77.6, "C23": 12.9, "C33": 82.8, "C44": 24.7, "C55": 10.6, "C66": 26.3}, "density_g_per_cm3": 4.75, "hydrostatic_bulk_modulus_GPa": 22.4, "bulk_modulus_bounds_GPa": [22.4, 29.5], "shear_modulus_bounds_GPa": [17.1, 22.2], "universal_anisotropy_index": 1.8, "bulk_over_shear_modulus": 1.32, "young_moduli_along_x_y_z_GPa": [21.8, 62.4, 80.1], "linear_compressibilities_along_x_y_z_per_TPa": [32.7, 3.1, 8.95], "longitudinal_sound_speed_km_per_s": 3.31, "transverse_sound_speed_km_per_s": 2.03, "mean_sound_speed_km_per_s": 2.25, "debye_temperature_K": 260, "minimum_lattice_thermal_conductivity_W_per_m_K": 0.62}, "ground_state": {"method": "r²SCAN", "program": "dft", "energy_above_hull_meV_per_atom": 78, "magnetic_order": "none"}, "run_times": {"this_property": ["r²SCAN relaxation in a fixed cell for the elastic constants, 7 runs (24 atoms, 60 k-points): from 9 s (2 steps) to 30 s (6 steps) on 16 vCPUs (AMD EPYC), summing to 2.5 min."]}}